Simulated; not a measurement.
{"molecule": "InCl2", "what": "The cross section and rate for the ionisation of indium dichloride by electrons, with its polarisability, in the gas", "formula": "Cl2In", "about": "Each species is calculated as one molecule in vacuum, in its lowest form found. Molecules are chosen to fill series, and some have never been made.", "series": ["The ions of MCl2, in the gas", "The ions of InClX, in the gas", "The ions of InX2, in the gas", "The ions of InH₂₋ₙClₙ, in the gas", "The ions of InMe₂₋ₙClₙ, in the gas", "The ions of InEt₂₋ₙClₙ, in the gas", "The ions of InF₂₋ₙClₙ, in the gas", "The ions of InClₙ, in the gas", "The ions of InCl₂₋ₙBrₙ, in the gas", "The ions of InCl₂₋ₙIₙ, in the gas", "The ions of InCl₂₋ₙ(NH2)ₙ, in the gas", "The ions of InCl₂₋ₙ(NMe2)ₙ, in the gas", "The ions of InCl₂₋ₙ(NEtMe)ₙ, in the gas", "The ions of InCl₂₋ₙ(OH)ₙ, in the gas", "The ions of InCl₂₋ₙ(OMe)ₙ, in the gas", "The ions of InCl₂₋ₙ(OEt)ₙ, in the gas", "The ions of InCl₂₋ₙ(OiPr)ₙ, in the gas"], "method": {"structure": "The lowest form found of the neutral, a doublet, from starts that the learned potential OrbMol-v2 proposed. It was relaxed in ωB97X-D3(BJ), in PySCF.", "cross_section": "The binary-encounter-Bethe (BEB) model of Kim and Rudd (Phys. Rev. A 50, 3954), a formula with no fitted constant, on the binding and kinetic energies of Hartree–Fock orbitals from PySCF 2.15.1. Those are in def2-TZVP. The level with the largest share (97%) of the orbital that ωB97X-D3(BJ)'s ion lacks is moved to ωB97M-V's vertical ionisation energy, as is any that lies above that, and the others keep Hartree–Fock's energies, which are often too deep. The rates depend strongly on those levels, so they're rougher than the peak. It's the total over all the ions that a collision gives, but leaves out excitation followed by autoionisation. Orbitals of like energies are listed together. Atoms beyond Ne have that basis uncontracted, and SBKJC core potentials, after Huo and Kim (Chem. Phys. Lett. 319, 576). Ionisation from those cores is left out.", "on_G₀W₀'s_levels": "The same sum, on ωB97X-D3(BJ)'s orbitals in that basis, with their binding energies from PySCF's G₀W₀ (density-fitted, by analytic continuation), and with no level moved. Each estimates a band of the photoelectron spectrum, without spin–orbit coupling, though beyond about 20 eV a real band often breaks up into satellites. Levels that DFT puts deeper than 40 eV only keep DFT's energies, and are marked so. A level's make-up is Löwdin's, in the free atoms' orbitals. Each spin has levels of its own, which only roughly stand for the ion's multiplets.", "dipole_and_polarisability": "ωB97M-V without its VV10 term, in PySCF, with all electrons in x2c-TZVPPall and diffuse functions. The polarisability is the electronic part alone, from the dipole in small static fields."}, "checks_against_measurements": ["On 13 measured peak cross sections of main-group molecules (etchants, CO2 and halides of Si, Ga, Ge and Sn), BEB on Hartree–Fock's levels is off by a mean of 1.54 Å² (20.6%), and it misses the limits that were set beforehand (20% in values, 50% in their differences, and 85% of those with the right sign). Its mean signed error is -9.8%, and its largest is 3.71 Å². Its differences between related molecules are 38% off, and 10 of the 11 that are clearly not zero have the right sign. On those 13, BEB on G₀W₀'s levels is off by 22.7%, and misses the limits too. On 7 more (alcohols, oxides of nitrogen and C2H2), which are too few to judge, the two are off by 12.5% and 20.6%, or 16.1% and 19.5% with a rough value for SiMe4.", "The rates, and the cross sections away from the peak, aren't checked.", "On 240 measured photoelectron bands up to 20 eV, of 50 small closed-shell molecules with no metal (matched in order), G₀W₀ is off by a mean of 0.24 eV (1.6%) and at most 1.0 eV, which passes the limit of 3% that was set beforehand. On 58 measured first bands of closed shells, many with heavy atoms, G₀W₀ is off by a mean of 0.15 eV (1.3%) and at most 0.5 eV, which passes the limit of 3% that was set beforehand. Radicals' aren't checked.", "On 16 measured polarisabilities (of hydrides, halides, three metallocenes and OsO4), ωB97M-V is off by a mean of 0.31 Å³ (3.6%), which passes the limit of 6% that was set beforehand, as do its trends. It had no case like this one, so this counts as unchecked."], "vertical_ionisation_energy_eV": {"ωB97M-V": 9.12, "PBE0-D3(BJ)": 9.13, "r²SCAN-D4": 9.17, "B2GP-PLYP-D3(BJ)": 9.12, "CCSD(T)": 9.09}, "Hartree–Fock_orbitals_[binding_eV,kinetic_eV,electrons]": [[9.5, 21.9, 1, "moved to the ionisation energy"], [12.3, 23.9, 4], [12.6, 22.2, 3], [12.8, 23.2, 2], [13.7, 25.0, 1], [14.7, 21.8, 1], [15.7, 21.3, 1], [28.0, 50.7, 2], [28.3, 57.6, 2], [29.6, 122.7, 6], [30.3, 83.1, 4], [99.1, 89.6, 6], [146.3, 59.7, 2]], "BEB_cross_section_Å²": {"10 eV": 0.0906, "12 eV": 0.298, "15 eV": 1.65, "20 eV": 4.19, "30 eV": 7.16, "50 eV": 9.62, "70 eV": 10.1, "100 eV": 9.73, "200 eV": 7.75, "500 eV": 4.63, "1000 eV": 2.84}, "its_peak": {"eV": 71, "Å²": 10.1}, "BEB_rate_coefficient_for_Maxwellian_electrons_m³_per_s": {"kT = 2 eV": {"value": 2.6e-16, "with_the_methods'_highest_and_lowest_ionisation_energies": [2.5e-16, 2.6e-16]}, "kT = 3 eV": {"value": 2.2e-15, "with_the_methods'_highest_and_lowest_ionisation_energies": [2.2e-15, 2.2e-15]}, "kT = 5 eV": {"value": 1.4e-14, "with_the_methods'_highest_and_lowest_ionisation_energies": [1.4e-14, 1.4e-14]}, "kT = 10 eV": {"value": 7.3e-14, "with_the_methods'_highest_and_lowest_ionisation_energies": [7.3e-14, 7.3e-14]}}, "on_G₀W₀'s_levels": {"G₀W₀_levels_[binding_eV,kinetic_eV,electrons,make-up]": [[9.2, 24.3, 1, "41% In 5s, 38% Cl 3p"], [11.6, 24.3, 4, "99% Cl 3p"], [11.9, 22.3, 4, "91% Cl 3p"], [12.2, 25.1, 1, "89% Cl 3p"], [12.8, 25.6, 1, "91% Cl 3p"], [14.2, 22.0, 1, "62% Cl 3p, 30% In 5s"], [14.8, 21.7, 1, "55% Cl 3p, 38% In 5s"], [24.1, 68.4, 1, "48% Cl 3s, 46% In 4d"], [24.4, 74.2, 3, "52% In 4d, 42% Cl 3s"], [26.0, 64.4, 3, "50% In 4d, 43% Cl 3s"], [26.0, 121.1, 6, "100% In 4d"], [26.1, 58.4, 1, "48% Cl 3s, 45% In 4d"], [86.5, 89.9, 6, "100% In 4p", "DFT's"], [129.7, 60.5, 2, "100% In 4s", "DFT's"]], "BEB_cross_section_Å²": {"10 eV": 0.0701, "12 eV": 0.363, "15 eV": 2.14, "20 eV": 4.87, "30 eV": 8.16, "50 eV": 10.8, "70 eV": 11.2, "100 eV": 10.8, "200 eV": 8.55, "500 eV": 5.09, "1000 eV": 3.11}, "its_peak": {"eV": 70, "Å²": 11.2}, "BEB_rate_coefficient_for_Maxwellian_electrons_m³_per_s": {"kT = 2 eV": 3.2e-16, "kT = 3 eV": 2.7e-15, "kT = 5 eV": 1.7e-14, "kT = 10 eV": 8.4e-14}, "agreement": "Its first level, at 9.25 eV, is 1% above ωB97M-V's vertical ionisation energy. Its peak is 11% above that on Hartree–Fock's levels, and its rate at kT = 3 eV is 21% above theirs."}, "in_ωB97M-V": {"dipole_moment_D": 2.61, "mean_polarisability_Å³": 10.5}, "atoms_in_ωB97X-D3(BJ)_Å": "In 0.000 0.000 0.000; Cl -2.195 -0.627 0.500; Cl 1.263 -1.390 -1.389", "run_times": ["ωB97X-D3(BJ) relaxations of a neutral species, with its vibrations, and its single points in four functionals and with spin–orbit coupling, and its ions at that structure, its Hartree–Fock orbitals and its dipole in small fields, in PySCF (3 atoms): 204 s on 4 vCPUs (AMD EPYC).", "ωB97X-D3(BJ) single points of a neutral and its cation, with the neutral's Hartree–Fock orbitals and G0W0 levels, in PySCF (3 atoms): 29 s on 4 vCPUs (AMD EPYC)."]}